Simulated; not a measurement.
{"molecule": "MeOCH2CH2OMe", "what": "How 1,2-dimethoxyethane ionises, takes up an electron and breaks into ions, in the gas", "formula": "C4H10O2", "smiles": "COCCOC", "about": "Each species is calculated as one molecule in vacuum, in its lowest form found. Molecules are chosen to fill series, and some have never been made.", "series": ["The ions of ethers, in the gas", "Ions by the loss of H from ethers, in the gas", "Ions by the loss of CH3 from ethers, in the gas"], "method": {"program": "PySCF 2.15.1, with density fitting. Our own code converges most of its orbitals, by direct minimisation, moves the atoms, and does some of its sums in a faster order.", "structures": "Relaxed in ωB97X-D3(BJ) and def2-TZVP (def2-SVP on C and H past 12 atoms), with core potentials beyond Kr, and with diffuse s and p functions for an anion. Differences of its forces gave the harmonic vibrations. Hirshfeld's charges and spins rest on spherical, spin-restricted Hartree–Fock atoms in their ground configurations, with fractional fillings.", "search": "A neutral's shapes, conformers and spins were searched with the learned potential OrbMol-v2, and then with DFT. Each ion was relaxed in its likely spins, first in def2-SVP, from the neutral's structure, from forms that the potential proposed and, with up to 8 atoms, from stretched and bent ones. It's the lowest form that any start reached, even if its bonds changed. Other isomers weren't searched for, and may lie lower.", "energies": "Differences of single points on those structures, with all electrons and scalar relativity (X2C), in x2c-TZVPPall with diffuse s, p and d functions (on H, x2c-TZVPall with a diffuse s). Each electronic state is the lowest found in ωB97X-D3(BJ), and the other methods start from it. Open shells are unrestricted, and so is a singlet where that was found to lower it. The main method is ωB97M-V, whose VV10 term is added after convergence, and B2GP-PLYP is a double hybrid. Each species has the spin that is lowest in ωB97M-V, unless all three other functionals put another lower. PBE0, and r²SCAN more so, tend to spread a hole or an extra electron too widely, which makes such ions too stable. An anion counts only if it holds its electron, in ωB97M-V and at its own structure, since the energy of one that doesn't depends on the basis.", "CCSD(T)": "On BHandHLYP's determinant of the same state, in x2c-QZVPPall with diffuse s to f functions (on H, x2c-TZVPPall with diffuse s and p). The empty orbitals are cut to the natural ones with fillings over about 10⁻⁴, and MP2 adds the rest. The valence is correlated, with the outer core of groups 1 to 12 and the filled d shell of groups 13 and 14. It isn't extrapolated to a complete basis.", "shared_terms": "Every method's value includes the same spin–orbit shift, from two-component X2C with Boettger's screening, in a split-valence basis, with 30% exact and 70% non-collinear Slater exchange, whose spin part is scaled where a transition metal's spin would otherwise change. In tests that scaling itself lowered a state by up to 0.14 eV (2% of an ionisation energy), and which states had it isn't recorded. The shift can also miss much of a degenerate level's lowering, which matters most in small radicals of heavy metals. Adiabatic values and thresholds are for 0 K, with the same unscaled zero-point energies. Vertical ones have none. An affinity is positive where the anion lies below the neutral.", "neutrals_whose_search_was_refined_in_PBE0-D3(BJ)_in_dft": ["OCH3", "CH3"]}, "checks_against_measurements": ["On 58 measured vertical ionisation energies of main-group molecules (all closed-shell, and mostly halides, hydrides and organics), ωB97M-V is off by a mean of 0.14 eV (1.3%), which passes the limit of 3% that was set beforehand, as do its trends. Its mean signed error is -0.7%, and its largest is 0.64 eV. Its differences between related molecules are 8% off, and 123 of the 123 that are clearly not zero have the right sign. The other methods' mean errors are PBE0-D3(BJ) 2.6% on 58, r²SCAN-D4 3.9% on 58, B2GP-PLYP-D3(BJ) 1.5% on 58, CCSD(T) 0.8% on 57.", "On 34 measured adiabatic ionisation energies of main-group molecules (mostly small hydrides, halides and alkyls, and none of Ga, In, Sn or Zn), ωB97M-V is off by a mean of 0.16 eV (1.6%), which passes the limit of 3% that was set beforehand, as do its trends. Its mean signed error is -1.5%, and its largest is 0.49 eV. Its differences between related molecules are 6% off, and 62 of the 63 that are clearly not zero have the right sign. The other methods' mean errors are PBE0-D3(BJ) 2.0% on 52, r²SCAN-D4 2.6% on 52, B2GP-PLYP-D3(BJ) 1.4% on 52, CCSD(T) 0.7% on 52. Cases that ωB97M-V was probably fitted to don't count for it.", "On 16 measured thresholds of dissociative ionisation (of halomethanes, three hydrides and three carbonyls), ωB97M-V is off by a mean of 0.25 eV (2.1%), which passes the limit of 3% that was set beforehand, as do its trends. Its mean signed error is -2.1%, and its largest is 0.86 eV. Its differences between related molecules are 8% off, and 20 of the 21 that are clearly not zero have the right sign. The other methods' mean errors are PBE0-D3(BJ) 0.8% on 16, r²SCAN-D4 2.1% on 16, B2GP-PLYP-D3(BJ) 4.0% on 16, CCSD(T) 1.0% on 14.", "Vertical affinities and the other thresholds have no check of their own."], "check_of_the_search": "120 of these molecules, of up to 25 atoms, were drawn at random and calculated again from other starts, with twice the search. Of 63 main-group ones, 59 kept their ionisation energies and adiabatic affinity within 0.05 eV (about 0.5% of an ionisation energy), and in 1 a value changed by over 0.2 eV or only one search found the ion. Of 57 with a transition metal, 54 kept their ionisation energies and adiabatic affinity within 0.05 eV (about 0.5% of an ionisation energy), and in none a value changed by over 0.2 eV or only one search found the ion.", "check_in_a_second_code": "Psi4 1.11 repeated ωB97M-V's single points for 56 small molecules drawn at random, from its own first guess and with no search for the electronic state. Of 99 adiabatic ionisation energies and affinities, 88 agree within 0.02 eV (about 0.2% of an ionisation energy, or 1% of an affinity), and 9 differ by over 0.1 eV. In 8 of those Psi4's total energies are the higher, as they would be if it stopped in a higher state. The median difference is 0.3 meV. ", "ionisation": {"vertical_ionisation_energy": {"eV": {"ωB97M-V": 9.87, "PBE0-D3(BJ)": 9.33, "r²SCAN-D4": 8.93, "B2GP-PLYP-D3(BJ)": 9.65, "CCSD(T)": 10.02}, "agreement": "They agree on its sign, and span 1.09 eV (11% of ωB97M-V's).", "of_which_eV": {"spin–orbit": 0.0}}, "adiabatic_ionisation_energy": {"eV": {"ωB97M-V": 8.88, "PBE0-D3(BJ)": 8.65, "r²SCAN-D4": 8.43, "B2GP-PLYP-D3(BJ)": 8.84, "CCSD(T)": 9.05}, "agreement": "They agree on its sign, and span 0.62 eV (7% of ωB97M-V's).", "of_which_eV": {"zero-point": -0.04, "spin–orbit": 0.0}}, "the_ion's_relaxation_from_the_neutral's_structure_in_ωB97M-V_eV": -0.96, "the_orbital_that_is_emptied_in_ωB97M-V": {"percent_on": {"O 2p": 72, "H 1s": 20, "C 2p": 7}, "rms_radius_Å": 2.2, "without_that_electron_it_is_a": "doublet"}}, "attachment": {"notes": ["At the neutral's structure, MeOCH2CH2OMe⁻ isn't bound in these calculations, so no vertical affinity is given.", "No form of MeOCH2CH2OMe⁻ was found that holds its electron and lies less than 1 eV above MeOCH2CH2OMe, in ωB97X-D3(BJ) and without zero-point energy."]}, "breaking": {"a_threshold_is": "The least energy that an electron has to bring, for two parts at rest in their lowest forms. An ion can appear later than that, since no barrier or rate of breaking is calculated, and attachment happens only at the molecule's resonances, which aren't calculated either. A negative threshold means that the step gives out energy. To break a bond into neutrals or an ion pair, an electron usually has to excite the molecule first, which can take several eV more than the energy given. Only the breaks that are listed were calculated, and another, such as one within a ligand or the loss of H2 or HX, may need less.", "breaks": [{"parts": [{"species": "CH2OMe", "name": "methoxymethyl radical", "spins": {"CH2OMe": "doublet", "CH2OMe⁺": "singlet", "CH2OMe⁻": "singlet"}, "in_ωB97M-V_eV": {"adiabatic ionisation energy": 6.94, "adiabatic electron affinity, to CH2OMe⁻ (rearranged)": 1.77}, "notes": ["CH2OMe⁻ has 1 stretched or broken O–C bond (2.43 Å) and 1 new C–C contact at a bonding distance (1.55 Å).", "In the search's def2-SVP, the lowest form with the neutral's bonds is a singlet 2.4 eV higher, which may not be a minimum."]}], "thresholds": [{"bond dissociation energy at 0 K": "MeOCH2CH2OMe → CH2OMe + CH2OMe", "eV": {"ωB97M-V": 3.46, "PBE0-D3(BJ)": 3.33, "r²SCAN-D4": 3.14, "B2GP-PLYP-D3(BJ)": 3.38, "CCSD(T)": 3.52}, "agreement": "They agree on its sign, and span 0.38 eV (11% of ωB97M-V's).", "of_which_eV": {"zero-point": -0.27, "spin–orbit": 0.0}}, {"dissociative ionisation": "e⁻ + MeOCH2CH2OMe → CH2OMe⁺ + CH2OMe + 2 e⁻", "eV": {"ωB97M-V": 10.39, "PBE0-D3(BJ)": 10.43, "r²SCAN-D4": 10.3, "B2GP-PLYP-D3(BJ)": 10.33, "CCSD(T)": 10.46}, "agreement": "They agree on its sign, and span 0.16 eV (2% of ωB97M-V's).", "of_which_eV": {"zero-point": -0.19, "spin–orbit": 0.0}, "dissociation_energy_of_MeOCH2CH2OMe⁺_into_these_in_ωB97M-V_eV": 1.52}, {"dissociative attachment": "e⁻ + MeOCH2CH2OMe → CH2OMe⁻ (rearranged) + CH2OMe", "eV": {"ωB97M-V": 1.69, "PBE0-D3(BJ)": 1.62, "r²SCAN-D4": 1.42, "B2GP-PLYP-D3(BJ)": 1.62, "CCSD(T)": 1.7}, "agreement": "They agree on its sign, and span 0.28 eV (17% of ωB97M-V's).", "of_which_eV": {"zero-point": -0.31, "spin–orbit": 0.0}}, {"ion pair": "e⁻ + MeOCH2CH2OMe → CH2OMe⁺ + CH2OMe⁻ (rearranged) + e⁻", "eV": {"ωB97M-V": 8.63, "PBE0-D3(BJ)": 8.72, "r²SCAN-D4": 8.59, "B2GP-PLYP-D3(BJ)": 8.57, "CCSD(T)": 8.63}, "agreement": "They agree on its sign, and span 0.15 eV (2% of ωB97M-V's).", "of_which_eV": {"zero-point": -0.23, "spin–orbit": 0.0}}]}, {"parts": [{"species": "CH3OCH2CH2", "spins": {"CH3OCH2CH2": "doublet", "CH3OCH2CH2⁺": "singlet", "CH3OCH2CH2⁻": "singlet"}, "in_ωB97M-V_eV": {"adiabatic ionisation energy, to CH3OCH2CH2⁺ (rearranged)": 5.89, "adiabatic electron affinity, to CH3OCH2CH2⁻ (as loosely held pieces)": 1.06}, "notes": ["CH3OCH2CH2⁺ has 1 stretched or broken C–H bond (2.08 Å) and 1 new C–H contact at a bonding distance (1.10 Å).", "In the search's def2-SVP, the lowest form with the neutral's bonds is a triplet 3.9 eV higher, which may not be a minimum.", "CH3OCH2CH2⁻ has 1 stretched or broken C–O bond (2.99 Å). Without the long bond, its pieces are C2H4 (Hirshfeld charge -0.17) and CH3O (Hirshfeld charge -0.83)."]}, {"species": "OCH3", "name": "methoxy radical", "spins": {"OCH3": "doublet", "OCH3⁺": "singlet", "OCH3⁻": "singlet"}, "in_ωB97M-V_eV": {"adiabatic ionisation energy, to OCH3⁺ (rearranged)": 7.17, "adiabatic electron affinity": 1.46}, "notes": ["OCH3⁺ has 1 stretched or broken C–H bond (1.89 Å) and 1 new O–H contact at a bonding distance (0.98 Å).", "In the search's def2-SVP, the lowest form with the neutral's bonds is a triplet 3.5 eV higher, which may not be a minimum."]}], "thresholds": [{"bond dissociation energy at 0 K": "MeOCH2CH2OMe → CH3OCH2CH2 + OCH3", "eV": {"ωB97M-V": 3.53, "PBE0-D3(BJ)": 3.37, "r²SCAN-D4": 3.18, "B2GP-PLYP-D3(BJ)": 3.5, "CCSD(T)": 3.61}, "agreement": "They agree on its sign, and span 0.43 eV (12% of ωB97M-V's).", "of_which_eV": {"zero-point": -0.34, "spin–orbit": 0.0}}, {"dissociative ionisation": "e⁻ + MeOCH2CH2OMe → CH3OCH2CH2⁺ (rearranged) + OCH3 + 2 e⁻", "eV": {"ωB97M-V": 9.42, "PBE0-D3(BJ)": 9.37, "r²SCAN-D4": 9.25, "B2GP-PLYP-D3(BJ)": 9.42, "CCSD(T)": 9.59}, "agreement": "They agree on its sign, and span 0.34 eV (4% of ωB97M-V's).", "of_which_eV": {"zero-point": -0.23, "spin–orbit": 0.0}, "dissociation_energy_of_MeOCH2CH2OMe⁺_into_these_in_ωB97M-V_eV": 0.54}, {"dissociative ionisation": "e⁻ + MeOCH2CH2OMe → CH3OCH2CH2 + OCH3⁺ (rearranged) + 2 e⁻", "eV": {"ωB97M-V": 10.7, "PBE0-D3(BJ)": 10.73, "r²SCAN-D4": 10.62, "B2GP-PLYP-D3(BJ)": 10.67, "CCSD(T)": 10.76}, "agreement": "They agree on its sign, and span 0.14 eV (1% of ωB97M-V's).", "of_which_eV": {"zero-point": -0.23, "spin–orbit": 0.0}, "dissociation_energy_of_MeOCH2CH2OMe⁺_into_these_in_ωB97M-V_eV": 1.83}, {"dissociative attachment": "e⁻ + MeOCH2CH2OMe → CH3OCH2CH2⁻ (as loosely held pieces) + OCH3", "eV": {"ωB97M-V": 2.47, "PBE0-D3(BJ)": 2.49, "r²SCAN-D4": 2.28, "B2GP-PLYP-D3(BJ)": 2.45, "CCSD(T)": 2.5}, "agreement": "They agree on its sign, and span 0.22 eV (9% of ωB97M-V's).", "of_which_eV": {"zero-point": -0.46, "spin–orbit": 0.0}}, {"dissociative attachment": "e⁻ + MeOCH2CH2OMe → CH3OCH2CH2 + OCH3⁻", "eV": {"ωB97M-V": 2.07, "PBE0-D3(BJ)": 1.99, "r²SCAN-D4": 1.79, "B2GP-PLYP-D3(BJ)": 2.0, "CCSD(T)": 2.07}, "agreement": "They agree on its sign, and span 0.28 eV (14% of ωB97M-V's).", "of_which_eV": {"zero-point": -0.37, "spin–orbit": 0.0}}, {"ion pair": "e⁻ + MeOCH2CH2OMe → CH3OCH2CH2⁺ (rearranged) + OCH3⁻ + e⁻", "eV": {"ωB97M-V": 7.95, "PBE0-D3(BJ)": 8.0, "r²SCAN-D4": 7.86, "B2GP-PLYP-D3(BJ)": 7.92, "CCSD(T)": 8.04}, "agreement": "They agree on its sign, and span 0.18 eV (2% of ωB97M-V's).", "of_which_eV": {"zero-point": -0.26, "spin–orbit": 0.0}}]}, {"parts": [{"species": "CH3OCHCH2OCH3", "spins": {"CH3OCHCH2OCH3": "doublet", "CH3OCHCH2OCH3⁺": "singlet", "CH3OCHCH2OCH3⁻": "singlet"}, "in_ωB97M-V_eV": {"adiabatic ionisation energy": 6.31, "adiabatic electron affinity, to CH3OCHCH2OCH3⁻ (as loosely held pieces)": 1.28}, "notes": ["CH3OCHCH2OCH3⁻ has 1 stretched or broken C–O bond (3.07 Å). Without the long bond, its pieces are C3H6O (Hirshfeld charge -0.22) and CH3O (Hirshfeld charge -0.78).", "In the search's def2-SVP, the lowest form with the neutral's bonds is a singlet 1.1 eV higher, which may not be a minimum."]}, {"species": "H", "name": "hydrogen atom", "spins": {"H": "doublet", "H⁺": "singlet", "H⁻": "singlet"}, "in_ωB97M-V_eV": {"adiabatic ionisation energy": 13.45, "adiabatic electron affinity": 0.76}}], "thresholds": [{"bond dissociation energy at 0 K": "MeOCH2CH2OMe → CH3OCHCH2OCH3 + H", "eV": {"ωB97M-V": 3.97, "PBE0-D3(BJ)": 3.81, "r²SCAN-D4": 3.75, "B2GP-PLYP-D3(BJ)": 3.91, "CCSD(T)": 4.02}, "agreement": "They agree on its sign, and span 0.27 eV (7% of ωB97M-V's).", "of_which_eV": {"zero-point": -0.37, "spin–orbit": 0.0}}, {"dissociative ionisation": "e⁻ + MeOCH2CH2OMe → CH3OCHCH2OCH3⁺ + H + 2 e⁻", "eV": {"ωB97M-V": 10.28, "PBE0-D3(BJ)": 10.22, "r²SCAN-D4": 10.19, "B2GP-PLYP-D3(BJ)": 10.24, "CCSD(T)": 10.39}, "agreement": "They agree on its sign, and span 0.20 eV (2% of ωB97M-V's).", "of_which_eV": {"zero-point": -0.33, "spin–orbit": 0.0}, "dissociation_energy_of_MeOCH2CH2OMe⁺_into_these_in_ωB97M-V_eV": 1.4}, {"dissociative ionisation": "e⁻ + MeOCH2CH2OMe → CH3OCHCH2OCH3 + H⁺ + 2 e⁻", "eV": {"ωB97M-V": 17.42, "PBE0-D3(BJ)": 17.45, "r²SCAN-D4": 17.35, "B2GP-PLYP-D3(BJ)": 17.49, "CCSD(T)": 17.62}, "agreement": "They agree on its sign, and span 0.27 eV (2% of ωB97M-V's).", "of_which_eV": {"zero-point": -0.37, "spin–orbit": 0.0}, "dissociation_energy_of_MeOCH2CH2OMe⁺_into_these_in_ωB97M-V_eV": 8.54}, {"dissociative attachment": "e⁻ + MeOCH2CH2OMe → CH3OCHCH2OCH3⁻ (as loosely held pieces) + H", "eV": {"ωB97M-V": 2.68, "PBE0-D3(BJ)": 2.69, "r²SCAN-D4": 2.55, "B2GP-PLYP-D3(BJ)": 2.62, "CCSD(T)": 2.66}, "agreement": "They agree on its sign, and span 0.14 eV (5% of ωB97M-V's).", "of_which_eV": {"zero-point": -0.53, "spin–orbit": 0.0}}, {"dissociative attachment": "e⁻ + MeOCH2CH2OMe → CH3OCHCH2OCH3 + H⁻", "eV": {"ωB97M-V": 3.21, "PBE0-D3(BJ)": 3.23, "r²SCAN-D4": 3.07, "B2GP-PLYP-D3(BJ)": 3.41, "CCSD(T)": 3.3}, "agreement": "They agree on its sign, and span 0.34 eV (11% of ωB97M-V's).", "of_which_eV": {"zero-point": -0.37, "spin–orbit": 0.0}}, {"ion pair": "e⁻ + MeOCH2CH2OMe → CH3OCHCH2OCH3⁺ + H⁻ + e⁻", "eV": {"ωB97M-V": 9.51, "PBE0-D3(BJ)": 9.63, "r²SCAN-D4": 9.52, "B2GP-PLYP-D3(BJ)": 9.73, "CCSD(T)": 9.67}, "agreement": "They agree on its sign, and span 0.22 eV (2% of ωB97M-V's).", "of_which_eV": {"zero-point": -0.33, "spin–orbit": 0.0}}]}, {"parts": [{"species": "CH3OCH2CH2O", "spins": {"CH3OCH2CH2O": "doublet", "CH3OCH2CH2O⁺": "singlet", "CH3OCH2CH2O⁻": "singlet"}, "in_ωB97M-V_eV": {"adiabatic ionisation energy, to CH3OCH2CH2O⁺ (as loosely held pieces)": 5.69, "adiabatic electron affinity": 1.82}, "notes": ["CH3OCH2CH2O⁺ has 1 stretched or broken C–C bond (3.68 Å), 2 stretched or broken C–H bonds (1.85, 3.55 Å), 1 new O–H contact at a bonding distance (1.00 Å) and 1 new C–H contact at a bonding distance (1.09 Å). Without the long bonds, its pieces are C2H7O (Hirshfeld charge +0.83) and CO (Hirshfeld charge +0.17).", "In the search's def2-SVP, the lowest form with the neutral's bonds is a triplet 3.5 eV higher, which may not be a minimum."]}, {"species": "CH3", "name": "methyl radical", "spins": {"CH3": "doublet", "CH3⁺": "singlet", "CH3⁻": "singlet"}, "in_ωB97M-V_eV": {"adiabatic ionisation energy": 9.74, "adiabatic electron affinity": 0.05}}], "thresholds": [{"bond dissociation energy at 0 K": "MeOCH2CH2OMe → CH3OCH2CH2O + CH3", "eV": {"ωB97M-V": 3.46, "PBE0-D3(BJ)": 3.32, "r²SCAN-D4": 3.11, "B2GP-PLYP-D3(BJ)": 3.42, "CCSD(T)": 3.52}, "agreement": "They agree on its sign, and span 0.41 eV (12% of ωB97M-V's).", "of_which_eV": {"zero-point": -0.36, "spin–orbit": 0.0}}, {"dissociative ionisation": "e⁻ + MeOCH2CH2OMe → CH3OCH2CH2O⁺ (as loosely held pieces) + CH3 + 2 e⁻", "eV": {"ωB97M-V": 9.15, "PBE0-D3(BJ)": 9.43, "r²SCAN-D4": 9.23, "B2GP-PLYP-D3(BJ)": 9.03, "CCSD(T)": 9.08}, "agreement": "They agree on its sign, and span 0.40 eV (4% of ωB97M-V's).", "of_which_eV": {"zero-point": -0.33, "spin–orbit": 0.0}, "dissociation_energy_of_MeOCH2CH2OMe⁺_into_these_in_ωB97M-V_eV": 0.27}, {"dissociative ionisation": "e⁻ + MeOCH2CH2OMe → CH3OCH2CH2O + CH3⁺ + 2 e⁻", "eV": {"ωB97M-V": 13.19, "PBE0-D3(BJ)": 13.32, "r²SCAN-D4": 13.26, "B2GP-PLYP-D3(BJ)": 13.19, "CCSD(T)": 13.32}, "agreement": "They agree on its sign, and span 0.13 eV (1% of ωB97M-V's).", "of_which_eV": {"zero-point": -0.32, "spin–orbit": 0.0}, "dissociation_energy_of_MeOCH2CH2OMe⁺_into_these_in_ωB97M-V_eV": 4.32}, {"dissociative attachment": "e⁻ + MeOCH2CH2OMe → CH3OCH2CH2O⁻ + CH3", "eV": {"ωB97M-V": 1.63, "PBE0-D3(BJ)": 1.6, "r²SCAN-D4": 1.34, "B2GP-PLYP-D3(BJ)": 1.55, "CCSD(T)": 1.59}, "agreement": "They agree on its sign, and span 0.29 eV (18% of ωB97M-V's).", "of_which_eV": {"zero-point": -0.37, "spin–orbit": 0.0}}, {"dissociative attachment": "e⁻ + MeOCH2CH2OMe → CH3OCH2CH2O + CH3⁻", "eV": {"ωB97M-V": 3.4, "PBE0-D3(BJ)": 3.4, "r²SCAN-D4": 3.24, "B2GP-PLYP-D3(BJ)": 3.47, "CCSD(T)": 3.46}, "agreement": "They agree on its sign, and span 0.23 eV (7% of ωB97M-V's).", "of_which_eV": {"zero-point": -0.39, "spin–orbit": 0.0}}, {"ion pair": "e⁻ + MeOCH2CH2OMe → CH3OCH2CH2O⁺ (as loosely held pieces) + CH3⁻ + e⁻", "eV": {"ωB97M-V": 9.1, "PBE0-D3(BJ)": 9.51, "r²SCAN-D4": 9.36, "B2GP-PLYP-D3(BJ)": 9.08, "CCSD(T)": 9.03}, "agreement": "They agree on its sign, and span 0.48 eV (5% of ωB97M-V's).", "of_which_eV": {"zero-point": -0.36, "spin–orbit": 0.0}}]}, {"parts": [{"species": "CH3OCH2CH2OCH2", "spins": {"CH3OCH2CH2OCH2": "doublet", "CH3OCH2CH2OCH2⁺": "singlet", "CH3OCH2CH2OCH2⁻": "singlet"}, "in_ωB97M-V_eV": {"adiabatic ionisation energy, to CH3OCH2CH2OCH2⁺ (rearranged)": 6.13, "adiabatic electron affinity": 0.12}, "notes": ["CH3OCH2CH2OCH2⁺ has 1 new C–O contact at a bonding distance (1.53 Å).", "In the search's def2-SVP, the lowest form with the neutral's bonds is a singlet 0.4 eV higher, which may not be a minimum."]}, {"species": "H", "name": "hydrogen atom", "spins": {"H": "doublet", "H⁺": "singlet", "H⁻": "singlet"}, "in_ωB97M-V_eV": {"adiabatic ionisation energy": 13.45, "adiabatic electron affinity": 0.76}}], "thresholds": [{"bond dissociation energy at 0 K": "MeOCH2CH2OMe → CH3OCH2CH2OCH2 + H", "eV": {"ωB97M-V": 4.06, "PBE0-D3(BJ)": 3.92, "r²SCAN-D4": 3.87, "B2GP-PLYP-D3(BJ)": 4.0, "CCSD(T)": 4.1}, "agreement": "They agree on its sign, and span 0.23 eV (6% of ωB97M-V's).", "of_which_eV": {"zero-point": -0.38, "spin–orbit": 0.0}}, {"dissociative ionisation": "e⁻ + MeOCH2CH2OMe → CH3OCH2CH2OCH2⁺ (rearranged) + H + 2 e⁻", "eV": {"ωB97M-V": 10.19, "PBE0-D3(BJ)": 10.13, "r²SCAN-D4": 10.17, "B2GP-PLYP-D3(BJ)": 10.16, "CCSD(T)": 10.24}, "agreement": "They agree on its sign, and span 0.11 eV (1% of ωB97M-V's).", "of_which_eV": {"zero-point": -0.2, "spin–orbit": 0.0}, "dissociation_energy_of_MeOCH2CH2OMe⁺_into_these_in_ωB97M-V_eV": 1.31}, {"dissociative ionisation": "e⁻ + MeOCH2CH2OMe → CH3OCH2CH2OCH2 + H⁺ + 2 e⁻", "eV": {"ωB97M-V": 17.51, "PBE0-D3(BJ)": 17.56, "r²SCAN-D4": 17.48, "B2GP-PLYP-D3(BJ)": 17.58, "CCSD(T)": 17.7}, "agreement": "They agree on its sign, and span 0.22 eV (1% of ωB97M-V's).", "of_which_eV": {"zero-point": -0.38, "spin–orbit": 0.0}, "dissociation_energy_of_MeOCH2CH2OMe⁺_into_these_in_ωB97M-V_eV": 8.64}, {"dissociative attachment": "e⁻ + MeOCH2CH2OMe → CH3OCH2CH2OCH2⁻ + H", "eV": {"ωB97M-V": 3.94, "PBE0-D3(BJ)": 3.99, "r²SCAN-D4": 3.93, "B2GP-PLYP-D3(BJ)": 3.99, "CCSD(T)": 3.95}, "agreement": "They agree on its sign, and span 0.06 eV (2% of ωB97M-V's).", "of_which_eV": {"zero-point": -0.43, "spin–orbit": 0.0}}, {"dissociative attachment": "e⁻ + MeOCH2CH2OMe → CH3OCH2CH2OCH2 + H⁻", "eV": {"ωB97M-V": 3.3, "PBE0-D3(BJ)": 3.34, "r²SCAN-D4": 3.19, "B2GP-PLYP-D3(BJ)": 3.49, "CCSD(T)": 3.38}, "agreement": "They agree on its sign, and span 0.30 eV (9% of ωB97M-V's).", "of_which_eV": {"zero-point": -0.38, "spin–orbit": 0.0}}, {"ion pair": "e⁻ + MeOCH2CH2OMe → CH3OCH2CH2OCH2⁺ (rearranged) + H⁻ + e⁻", "eV": {"ωB97M-V": 9.42, "PBE0-D3(BJ)": 9.55, "r²SCAN-D4": 9.49, "B2GP-PLYP-D3(BJ)": 9.66, "CCSD(T)": 9.52}, "agreement": "They agree on its sign, and span 0.24 eV (3% of ωB97M-V's).", "of_which_eV": {"zero-point": -0.2, "spin–orbit": 0.0}}]}], "notes": ["In ωB97M-V the lowest dissociative ionisation here is e⁻ + MeOCH2CH2OMe → CH3OCH2CH2O⁺ (as loosely held pieces) + CH3 + 2 e⁻, at 9.15 eV. Another is lower in PBE0-D3(BJ).", "Of the thresholds given, the lowest whose ion keeps its own bonds is e⁻ + MeOCH2CH2OMe → CH3OCHCH2OCH3⁺ + H + 2 e⁻, at 10.28 eV.", "In ωB97M-V the lowest dissociative attachment here is e⁻ + MeOCH2CH2OMe → CH3OCH2CH2O⁻ + CH3, at 1.63 eV. It's the lowest in the other methods too."]}, "structures": [{"species": "MeOCH2CH2OMe", "spin": "singlet", "starts_relaxed": {"by the learned potential": 32, "by DFT": 3}, "in_ωB97X-D3(BJ)": {"parts": [{"part": "CH3", "count": 2, "distances_Å": {"C–H": [1.1, 1.107, 1.107]}, "Hirshfeld_charge_e": 0.1}, {"part": "O", "count": 2, "distances_Å": {"C–O": [1.409, 1.412]}, "Hirshfeld_charge_e": -0.18}, {"part": "CH2", "count": 1, "distances_Å": {"C–H": [1.108, 1.108]}, "Hirshfeld_charge_e": 0.08}, {"part": "CH2", "count": 1, "distances_Å": {"C–C": 1.518, "C–H": [1.108, 1.108]}, "Hirshfeld_charge_e": 0.08}], "zero_point_energy_eV": 3.877, "atoms_Å": "C 0.000 0.000 0.000; O -1.316 -0.072 -0.499; C -2.269 -0.292 0.520; C -3.642 -0.349 -0.126; O -4.595 -0.569 0.893; C -5.911 -0.641 0.394; H 0.672 0.170 -0.853; H 0.115 0.834 0.719; H 0.294 -0.939 0.507; H -2.242 0.524 1.269; H -2.067 -1.241 1.054; H -3.669 -1.165 -0.875; H -3.844 0.600 -0.660; H -6.026 -1.475 -0.325; H -6.583 -0.811 1.248; H -6.205 0.298 -0.112"}}, {"species": "MeOCH2CH2OMe⁺", "spin": "doublet", "⟨S²⟩_in_ωB97M-V": 0.76, "starts_relaxed": {"by the learned potential": 54, "by DFT": 3}, "in_ωB97X-D3(BJ)": {"parts": [{"part": "CH3", "count": 2, "distances_Å": {"C–H": [1.096, 1.101, 1.106]}, "Hirshfeld_charge_e": 0.27, "Hirshfeld_spin": 0.05}, {"part": "O", "count": 1, "distances_Å": {"C–O": [1.336, 1.433]}, "Hirshfeld_charge_e": -0.03, "Hirshfeld_spin": 0.29}, {"part": "CH2", "count": 1, "distances_Å": {"C–H": [1.1, 1.103]}, "Hirshfeld_charge_e": 0.27, "Hirshfeld_spin": 0.18}, {"part": "CH2", "count": 1, "distances_Å": {"C–C": 1.706, "C–H": [1.098, 1.104]}, "Hirshfeld_charge_e": 0.28, "Hirshfeld_spin": 0.19}, {"part": "O", "count": 1, "distances_Å": {"C–O": [1.342, 1.443]}, "Hirshfeld_charge_e": -0.05, "Hirshfeld_spin": 0.25}], "zero_point_energy_eV": 3.841, "atoms_Å": "C 0.000 0.000 0.000; O -0.965 -0.749 -0.749; C -2.247 -0.655 -0.386; C -2.941 0.714 -1.131; O -2.396 1.836 -0.638; C -2.999 2.412 0.539; H -0.155 1.073 -0.221; H -0.124 -0.190 1.077; H 0.988 -0.321 -0.350; H -2.420 -0.493 0.692; H -2.835 -1.473 -0.828; H -4.010 0.571 -0.896; H -2.683 0.587 -2.191; H -4.066 2.600 0.352; H -2.874 1.729 1.396; H -2.468 3.352 0.728"}}], "run_times": ["search over shapes, conformers and spins, with the learned potential OrbMol-v2, 6 runs (8 to 16 atoms): 12 to 47 s each on 4 vCPUs (AMD EPYC, Intel Xeon).", "ωB97X-D3(BJ) relaxations of a neutral species, with its vibrations, and its single points in four functionals and with spin–orbit coupling, and its ions at that structure, its Hartree–Fock orbitals and its dipole in small fields, in PySCF, 3 runs (15 to 16 atoms): 314 to 520 s each on 8 vCPUs (AMD EPYC).", "CCSD(T) in a quadruple-zeta basis, in PySCF, 13 runs (15 to 16 atoms): 165 to 2,530 s each on 16 vCPUs (AMD EPYC).", "search over the ions' shapes, conformers and spins, with the learned potential OrbMol-v2, 8 runs (4 to 16 atoms): 24 to 259 s each on 4 vCPUs (AMD EPYC).", "ωB97X-D3(BJ) relaxations of a cation, with its vibrations, and its single points in four functionals and with spin–orbit coupling, in PySCF, 3 runs (15 to 16 atoms): 237 to 383 s each on 8 vCPUs (AMD EPYC).", "ωB97X-D3(BJ) relaxations of an anion, in PySCF (16 atoms): 76 s on 8 vCPUs (AMD EPYC).", "ωB97X-D3(BJ) relaxations of a neutral species, with its vibrations, and its single points in four functionals and with spin–orbit coupling, and its ions at that structure, its Hartree–Fock orbitals and its dipole in small fields, in PySCF, 6 runs (1 to 12 atoms): 6 to 886 s each on 4 vCPUs (AMD EPYC).", "CCSD(T) in a quadruple-zeta basis, in PySCF, 12 runs (1 to 8 atoms): 4 to 115 s each on 4 vCPUs (AMD EPYC).", "ωB97X-D3(BJ) relaxations of a cation, with its vibrations, and its single points in four functionals and with spin–orbit coupling, in PySCF, 6 runs (1 to 12 atoms): 4 to 556 s each on 4 vCPUs (AMD EPYC).", "ωB97X-D3(BJ) relaxations of an anion, with its vibrations, and its single points in four functionals and with spin–orbit coupling, in PySCF, 6 runs (1 to 12 atoms): 4 to 1,029 s each on 4 vCPUs (AMD EPYC).", "CCSD(T) in a quadruple-zeta basis, in PySCF, 9 runs (11 to 12 atoms): 59 to 700 s each on 8 vCPUs (AMD EPYC).", "ωB97X-D3(BJ) relaxations of an anion, with its vibrations, and its single points in four functionals and with spin–orbit coupling, in PySCF, 2 runs (15 atoms): 413 to 510 s each on 8 vCPUs (AMD EPYC)."]}